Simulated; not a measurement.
{"material": "amorphous SrO on monolayer MoSe₂", "family": "amorphous insulators on monolayer channels", "design": {"channel": "MoSe2", "host": "Sr", "guest": null, "share": 0.4, "nitrogen": 0}, "what": "one periodic stack of partly crystallised SrO and monolayer MoSe₂, with two interfaces", "formula": "Mo12Sr60H8O64Se24", "method": "A stack is periodic, with one perfect trigonal prismatic sheet of 12 formula units between the two faces of a film of the insulator. The film was melted and quenched alone by the learned potential PET-MAD, with every mass set to 25 u, and four hydrogens on each face, which extra anions balance (two H₂O in an oxide). Restraints kept it within 21 Å, the anions apart, and each hydrogen on an anion near its face. That potential, with D3's dispersion, laid the sheet on the film and set the stack's height. Then r²SCAN+rVV10 relaxed its atoms for up to about eight steps at Γ, and r²SCAN at one other k-point lined up the sheet and the film's middle by the potentials at their atoms. The insulator's edges are medians over 6 cells of the glass alone, which PET-MAD quenched and r²SCAN relaxed. They are from PBE0 with 1/ε∞ of exact exchange, in one snapshot of PET-MAD's zero-point and 300 K vibrations. The sheet is cut from the 2H crystal, as r²SCAN+rVV10 relaxes that. Its edges are the free sheet's in HSE06, each moved as spin–orbit coupling moves r²SCAN's. The code is our DFT code, but for the crystal, the spin–orbit shifts and the glass's ε∞, which are VASP's.", "check_against_measurements": {"summary": "This method failed its check, against 20 barriers for holes by photoemission on MoS₂ and WS₂ of one or more layers. A change of insulator was 1.31 eV off (root mean square), where 0.5 was allowed and predicting no change gives 1.28. The values were 1.0 eV off, and the worst, one each of TiO₂ and ZnO, 2.5 eV. Three changes of channel on silica were 0.95 eV off, against 0.57. Six conduction edges by internal photoemission were from 0.4 eV too low to 1.4 eV too high. These figures are from before hydrogen was tethered to the anions in the melt. The channel's gap, which the barrier for electrons subtracts, is unchecked, as are the density, the permittivity and the bonds.", "properties": {}}, "caveats": ["The barriers rest on the dipoles of the film's faces, which the potential and the assumed amount of hydrogen set, and the standard errors leave that out. The potential feels no long-range field, and nothing keeps a film unpolarised. So a stack's barriers are for the film's middle, between faces whose own can differ by 2 eV. An insulator that is grown on a sheet may meet it quite differently, and its screening of the sheet's gap isn't included.", "A stack has a gap if r²SCAN gives it over 0.3 eV at its one k-point. The others are averaged in, and the mean is unsound if they are the majority.", "By our own rule, a cell is partly crystallised if its cations' strongest Bragg peak is over half a perfect crystal's. Glassy ones have 0.15 to 0.4 of it, and some lie between.", "The hybrid's gaps of these glasses can miss those of real films by about 2 eV either way. Silica's is 9.9 eV against a measured 8.9 (Afanas'ev and Stesmans, 2000).", "The quick quench leaves defects in some films, such as molecules of water, or silicon with under four anions."], "caution": "Some of these results are doubtful; see the notes after them.", "this_stack": {"electron_barrier_ev": 1.723, "hole_barrier_ev": 0.603, "r2scan_gap_at_one_k_point_ev": 0.834}, "mean_of_all_stacks": {"electron_barrier_ev": 2.133, "hole_barrier_ev": 0.194, "percent_with_a_gap": 53.333}, "partly_crystallised": true, "strongest_bragg_peak_of_the_cations": 0.95, "closest_pair_across_without_hydrogen": {"atoms": "Se–O", "angstrom": 2.82}, "hydrogens_on_no_anion": 0, "oxygens_with_two_or_more_hydrogens": 0, "quench_ps": 15.6, "structure_from_learned_potential": {"lattice_angstrom": [[11.46, 0.0, 0.0], [-5.73, 9.924, 0.0], [0.0, 0.0, 28.364]], "sites_fractional": [["Mo", 0.1468, 0.6349, 0.0613], ["Se", 0.8117, 0.3, 0.0031], ["Se", 0.8103, 0.2996, 0.1182], ["Mo", 0.3156, 0.9691, 0.063], ["Se", 0.9793, 0.6357, 0.0035], ["Se", 0.9794, 0.6324, 0.12], ["Mo", 0.1466, 0.1348, 0.0642], ["Se", 0.8123, 0.799, 0.005], ["Se", 0.8132, 0.7997, 0.1217], ["Mo", 0.3131, 0.4678, 0.0629], ["Se", 0.9794, 0.1306, 0.0052], ["Se", 0.9771, 0.1336, 0.1208], ["Mo", 0.4803, 0.8014, 0.0625], ["Se", 0.1472, 0.4669, 0.0033], ["Se", 0.1458, 0.4682, 0.119], ["Mo", 0.4804, 0.301, 0.063], ["Se", 0.1472, 0.9681, 0.0062], ["Se", 0.1474, 0.9668, 0.1216], ["Mo", 0.6467, 0.633, 0.0631], ["Se", 0.3132, 0.3015, 0.0057], ["Se", 0.314, 0.3025, 0.1221], ["Mo", 0.8118, 0.9652, 0.0631], ["Se", 0.4806, 0.6338, 0.0046], ["Se", 0.4801, 0.6346, 0.1211], ["Mo", 0.6438, 0.1319, 0.0618], ["Se", 0.3149, 0.8031, 0.004], ["Se", 0.3118, 0.7998, 0.1205], ["Mo", 0.8117, 0.4683, 0.0615], ["Se", 0.479, 0.1351, 0.0039], ["Se", 0.4809, 0.1348, 0.1214], ["Mo", 0.9792, 0.8005, 0.0632], ["Se", 0.6437, 0.4662, 0.0033], ["Se", 0.6482, 0.4676, 0.1213], ["Mo", 0.9796, 0.2999, 0.0614], ["Se", 0.6472, 0.9666, 0.0043], ["Se", 0.6456, 0.9676, 0.1209], ["Sr", 0.2707, 0.1172, 0.275], ["O", 0.8388, 0.8947, 0.5223], ["O", 0.6161, 0.1046, 0.7235], ["Sr", 0.733, 0.6745, 0.7769], ["Sr", 0.2168, 0.3037, 0.7465], ["O", 0.764, 0.741, 0.69], ["Sr", 0.5908, 0.0537, 0.8154], ["O", 0.6115, 0.7943, 0.4251], ["Sr", 0.3056, 0.8434, 0.3331], ["Sr", 0.5101, 0.5585, 0.6759], ["O", 0.2779, 0.0341, 0.3511], ["Sr", 0.9965, 0.1929, 0.6436], ["O", 0.6933, 0.2568, 0.5548], ["O", 0.4021, 0.6623, 0.3152], ["O", 0.4768, 0.1544, 0.4542], ["Sr", 0.5104, 0.2261, 0.3695], ["O", 0.0253, 0.5902, 0.8584], ["O", 0.2861, 0.1063, 0.7237], ["Sr", 0.8557, 0.2255, 0.3638], ["Sr", 0.0721, 0.3303, 0.464], ["Sr", 0.5495, 0.9753, 0.4283], ["Sr", 0.7359, 0.3353, 0.4698], ["O", 0.2479, 0.3686, 0.6565], ["O", 0.3612, 0.5906, 0.8579], ["Sr", 0.1611, 0.1249, 0.9091], ["O", 0.8637, 0.297, 0.2831], ["O", 0.1374, 0.1491, 0.4589], ["Sr", 0.2874, 0.449, 0.5717], ["Sr", 0.6561, 0.1838, 0.6407], ["Sr", 0.3844, 0.3301, 0.4648], ["Sr", 0.8137, 0.4995, 0.3001], ["Sr", 0.2676, 0.048, 0.8125], ["O", 0.3215, 0.8502, 0.7938], ["O", 0.8809, 0.6319, 0.5898], ["O", 0.8077, 0.1542, 0.454], ["O", 0.1758, 0.9285, 0.8853], ["O", 0.771, 0.4148, 0.3875], ["O", 0.5817, 0.3713, 0.6557], ["Sr", 0.3227, 0.1928, 0.6429], ["O", 0.2985, 0.788, 0.4205], ["O", 0.8828, 0.0218, 0.3469], ["O", 0.1383, 0.4788, 0.759], ["O", 0.7247, 0.9983, 0.6211], ["Sr", 0.5507, 0.3042, 0.7428], ["Sr", 0.3634, 0.9321, 0.711], ["Sr", 0.954, 0.4492, 0.5731], ["O", 0.3237, 0.5204, 0.4868], ["O", 0.0644, 0.0032, 0.6244], ["Sr", 0.3968, 0.6735, 0.7783], ["O", 0.3683, 0.952, 0.2474], ["Sr", 0.4274, 0.0959, 0.5391], ["O", 0.4021, 0.9966, 0.6201], ["Sr", 0.1587, 0.47, 0.2998], ["Sr", 0.0636, 0.6715, 0.7768], ["Sr", 0.4939, 0.5005, 0.3072], ["Sr", 0.6232, 0.448, 0.5731], ["O", 0.804, 0.481, 0.7585], ["Sr", 0.0287, 0.9351, 0.7131], ["O", 0.9186, 0.3717, 0.6558], ["Sr", 0.1428, 0.8211, 0.6079], ["Sr", 0.0224, 0.594, 0.4001], ["O", 0.1029, 0.7373, 0.6898], ["Sr", 0.63, 0.1155, 0.2678], ["Sr", 0.6992, 0.9352, 0.7135], ["O", 0.0287, 0.2639, 0.5554], ["O", 0.2194, 0.6355, 0.5876], ["Sr", 0.592, 0.6905, 0.5026], ["Sr", 0.7656, 0.4096, 0.8454], ["O", 0.7291, 0.6699, 0.3245], ["Sr", 0.9201, 0.7121, 0.5055], ["O", 0.1027, 0.4362, 0.3858], ["Sr", 0.2247, 0.6912, 0.5015], ["Sr", 0.1078, 0.4253, 0.8498], ["Sr", 0.9224, 0.0727, 0.8207], ["O", 0.5861, 0.053, 0.3505], ["O", 0.4016, 0.2616, 0.9123], ["O", 0.0515, 0.9516, 0.2577], ["O", 0.5494, 0.3028, 0.283], ["O", 0.9574, 0.7937, 0.4231], ["O", 0.5228, 0.2289, 0.8225], ["O", 0.1835, 0.8935, 0.5218], ["O", 0.6669, 0.5294, 0.4906], ["O", 0.8637, 0.9226, 0.8923], ["O", 0.5218, 0.9223, 0.8917], ["Sr", 0.3617, 0.5985, 0.4025], ["Sr", 0.444, 0.4167, 0.8473], ["Sr", 0.9748, 0.8545, 0.3349], ["Sr", 0.8818, 0.3058, 0.7433], ["Sr", 0.8813, 0.9719, 0.4339], ["Sr", 0.7056, 0.5942, 0.4046], ["Sr", 0.9691, 0.419, 0.2101], ["O", 0.8313, 0.2324, 0.8224], ["O", 0.9512, 0.1123, 0.7268], ["O", 0.8732, 0.5532, 0.2224], ["Sr", 0.7962, 0.0964, 0.5395], ["O", 0.3627, 0.2634, 0.5551], ["Sr", 0.6508, 0.8447, 0.3327], ["O", 0.4681, 0.4348, 0.388], ["Sr", 0.8054, 0.8221, 0.608], ["Sr", 0.4244, 0.7504, 0.2315], ["O", 0.4324, 0.7388, 0.6906], ["Sr", 0.6068, 0.7596, 0.8787], ["Sr", 0.1007, 0.0765, 0.5396], ["O", 0.9908, 0.5286, 0.4888], ["O", 0.2796, 0.3383, 0.2777], ["O", 0.1855, 0.6125, 0.2329], ["Sr", 0.9447, 0.7599, 0.8771], ["Sr", 0.1748, 0.5576, 0.676], ["O", 0.1838, 0.2136, 0.826], ["Sr", 0.2082, 0.9721, 0.4335], ["O", 0.0146, 0.2235, 0.9002], ["O", 0.0581, 0.6918, 0.3216], ["O", 0.4689, 0.4773, 0.7575], ["O", 0.6915, 0.5929, 0.8573], ["Sr", 0.8451, 0.5638, 0.6755], ["O", 0.0701, 0.2703, 0.2225], ["O", 0.543, 0.6361, 0.5882], ["O", 0.6499, 0.8491, 0.7955], ["Sr", 0.907, 0.0485, 0.2558], ["Sr", 0.2699, 0.7819, 0.8801], ["O", 0.6551, 0.9276, 0.2533], ["O", 0.9788, 0.8328, 0.791], ["Sr", 0.0748, 0.7526, 0.2329], ["Sr", 0.4704, 0.8119, 0.6126], ["H", 0.3639, 0.9619, 0.2137], ["H", 0.2059, 0.3094, 0.2547], ["H", 0.5682, 0.3345, 0.2509], ["H", 0.1228, 0.2768, 0.1953], ["H", 0.8705, 0.9849, 0.9164], ["H", 0.9377, 0.2174, 0.916], ["H", 0.5489, 0.9761, 0.9199], ["H", 0.4468, 0.221, 0.8959]]}, "structure_after_r2scan": {"lattice_angstrom": [[11.46, 0.0, 0.0], [-5.73, 9.924, 0.0], [0.0, 0.0, 28.364]], "sites_fractional": [["Mo", 0.1321, 0.596, 0.0598], ["Se", 0.7992, 0.2616, 0.0026], ["Se", 0.7964, 0.2596, 0.119], ["Mo", 0.2993, 0.9297, 0.0609], ["Se", 0.9642, 0.5959, 0.0018], ["Se", 0.9663, 0.5956, 0.1199], ["Mo", 0.1313, 0.0946, 0.0635], ["Se", 0.7982, 0.7602, 0.0033], ["Se", 0.7994, 0.7603, 0.1213], ["Mo", 0.2992, 0.4299, 0.0622], ["Se", 0.965, 0.0934, 0.0043], ["Se", 0.963, 0.0939, 0.121], ["Mo", 0.4664, 0.7621, 0.061], ["Se", 0.1327, 0.4274, 0.002], ["Se", 0.1332, 0.4317, 0.1188], ["Mo", 0.467, 0.2628, 0.0621], ["Se", 0.1313, 0.9296, 0.0033], ["Se", 0.1334, 0.9275, 0.1209], ["Mo", 0.6328, 0.5939, 0.0623], ["Se", 0.299, 0.2627, 0.0053], ["Se", 0.3001, 0.2632, 0.1214], ["Mo", 0.7981, 0.9263, 0.0623], ["Se", 0.4664, 0.5942, 0.003], ["Se", 0.4663, 0.5966, 0.1207], ["Mo", 0.6305, 0.0931, 0.0609], ["Se", 0.3002, 0.7633, 0.0019], ["Se", 0.2981, 0.7618, 0.1192], ["Mo", 0.7989, 0.4296, 0.0613], ["Se", 0.4653, 0.0972, 0.0022], ["Se", 0.4655, 0.0942, 0.1201], ["Mo", 0.9655, 0.7613, 0.0619], ["Se", 0.6314, 0.4279, 0.0027], ["Se", 0.6346, 0.4289, 0.1213], ["Mo", 0.9662, 0.2616, 0.0613], ["Se", 0.6342, 0.9276, 0.0027], ["Se", 0.6306, 0.9275, 0.1203], ["Sr", 0.2726, 0.1298, 0.2769], ["O", 0.8428, 0.9059, 0.5223], ["O", 0.6237, 0.1177, 0.7252], ["Sr", 0.7373, 0.6843, 0.7769], ["Sr", 0.2232, 0.3146, 0.7468], ["O", 0.7694, 0.7521, 0.6907], ["Sr", 0.5983, 0.0646, 0.8153], ["O", 0.6149, 0.8042, 0.4246], ["Sr", 0.3118, 0.8575, 0.3349], ["Sr", 0.5159, 0.5693, 0.6762], ["O", 0.2821, 0.0456, 0.3521], ["Sr", 0.0024, 0.2044, 0.6441], ["O", 0.6985, 0.2687, 0.5553], ["O", 0.4022, 0.6737, 0.315], ["O", 0.4815, 0.1665, 0.4547], ["Sr", 0.515, 0.2395, 0.3708], ["O", 0.0313, 0.6011, 0.8587], ["O", 0.2935, 0.1193, 0.725], ["Sr", 0.8617, 0.2366, 0.3646], ["Sr", 0.0767, 0.3425, 0.4651], ["Sr", 0.555, 0.9881, 0.4294], ["Sr", 0.7409, 0.3481, 0.4705], ["O", 0.2536, 0.3809, 0.6576], ["O", 0.3672, 0.6023, 0.8591], ["Sr", 0.1556, 0.1322, 0.9074], ["O", 0.8666, 0.3126, 0.284], ["O", 0.1411, 0.1605, 0.4599], ["Sr", 0.2929, 0.4613, 0.5724], ["Sr", 0.6621, 0.1957, 0.6413], ["Sr", 0.3888, 0.3423, 0.466], ["Sr", 0.8156, 0.5091, 0.3001], ["Sr", 0.2776, 0.0607, 0.8134], ["O", 0.327, 0.8613, 0.7945], ["O", 0.8858, 0.6436, 0.5903], ["O", 0.8118, 0.1649, 0.4539], ["O", 0.1817, 0.9396, 0.8869], ["O", 0.7739, 0.4265, 0.3871], ["O", 0.5875, 0.3836, 0.6567], ["Sr", 0.3286, 0.2045, 0.6435], ["O", 0.3027, 0.7993, 0.4209], ["O", 0.8843, 0.0293, 0.3463], ["O", 0.1443, 0.4901, 0.7605], ["O", 0.7301, 0.01, 0.6218], ["Sr", 0.5567, 0.315, 0.7432], ["Sr", 0.3694, 0.9437, 0.7113], ["Sr", 0.9591, 0.461, 0.5738], ["O", 0.3283, 0.5329, 0.4872], ["O", 0.0702, 0.0155, 0.6252], ["Sr", 0.4019, 0.6826, 0.7787], ["O", 0.3678, 0.9573, 0.2481], ["Sr", 0.4328, 0.1089, 0.5399], ["O", 0.4076, 0.009, 0.6212], ["Sr", 0.1597, 0.4846, 0.3012], ["Sr", 0.0697, 0.6831, 0.7771], ["Sr", 0.4941, 0.5096, 0.3074], ["Sr", 0.6291, 0.4601, 0.5737], ["O", 0.8106, 0.4923, 0.7597], ["Sr", 0.0357, 0.9451, 0.7129], ["O", 0.9247, 0.3841, 0.6569], ["Sr", 0.1486, 0.8328, 0.6084], ["Sr", 0.0251, 0.6056, 0.4008], ["O", 0.1085, 0.7505, 0.6909], ["Sr", 0.631, 0.1261, 0.2699], ["Sr", 0.7037, 0.9448, 0.7128], ["O", 0.0336, 0.2761, 0.5559], ["O", 0.2244, 0.6476, 0.5884], ["Sr", 0.5976, 0.7024, 0.5034], ["Sr", 0.7735, 0.4221, 0.8446], ["O", 0.7313, 0.6787, 0.3245], ["Sr", 0.9249, 0.7239, 0.5061], ["O", 0.1044, 0.4476, 0.3865], ["Sr", 0.2286, 0.7027, 0.5022], ["Sr", 0.11, 0.4307, 0.8501], ["Sr", 0.925, 0.0684, 0.8166], ["O", 0.5878, 0.0614, 0.3511], ["O", 0.3993, 0.27, 0.9138], ["O", 0.0557, 0.9583, 0.258], ["O", 0.5496, 0.3131, 0.2832], ["O", 0.962, 0.8042, 0.4227], ["O", 0.5301, 0.241, 0.8236], ["O", 0.1887, 0.9055, 0.5222], ["O", 0.6712, 0.5406, 0.4908], ["O", 0.8729, 0.9354, 0.8948], ["O", 0.5269, 0.9328, 0.8921], ["Sr", 0.3658, 0.6104, 0.4036], ["Sr", 0.4499, 0.4281, 0.8479], ["Sr", 0.9775, 0.8634, 0.3356], ["Sr", 0.8879, 0.3155, 0.7441], ["Sr", 0.8873, 0.984, 0.4347], ["Sr", 0.7087, 0.6058, 0.4052], ["Sr", 0.9668, 0.4198, 0.2099], ["O", 0.8419, 0.2419, 0.8248], ["O", 0.9563, 0.122, 0.7273], ["O", 0.8712, 0.5582, 0.2196], ["Sr", 0.8018, 0.1085, 0.54], ["O", 0.3674, 0.2756, 0.5556], ["Sr", 0.6524, 0.854, 0.3339], ["O", 0.4721, 0.4455, 0.3881], ["Sr", 0.811, 0.8333, 0.6084], ["Sr", 0.424, 0.7593, 0.2325], ["O", 0.4389, 0.7516, 0.6915], ["Sr", 0.6152, 0.7731, 0.8789], ["Sr", 0.1061, 0.0887, 0.5405], ["O", 0.9947, 0.54, 0.489], ["O", 0.2767, 0.3509, 0.2771], ["O", 0.1827, 0.6149, 0.2298], ["Sr", 0.9494, 0.7712, 0.8766], ["Sr", 0.1797, 0.5684, 0.6766], ["O", 0.1875, 0.2225, 0.8266], ["Sr", 0.2132, 0.9852, 0.4348], ["O", 0.9985, 0.2225, 0.903], ["O", 0.0607, 0.6982, 0.3201], ["O", 0.475, 0.4902, 0.7588], ["O", 0.6966, 0.6049, 0.858], ["Sr", 0.8504, 0.5742, 0.6759], ["O", 0.0609, 0.2649, 0.2195], ["O", 0.5483, 0.6483, 0.5888], ["O", 0.6606, 0.8626, 0.7965], ["Sr", 0.9061, 0.0497, 0.2564], ["Sr", 0.276, 0.79, 0.8792], ["O", 0.6547, 0.9376, 0.2537], ["O", 0.983, 0.8481, 0.7925], ["Sr", 0.0779, 0.7601, 0.234], ["Sr", 0.4752, 0.823, 0.6133], ["H", 0.3692, 0.977, 0.2149], ["H", 0.2035, 0.3189, 0.2539], ["H", 0.5711, 0.3444, 0.2509], ["H", 0.1179, 0.2703, 0.1937], ["H", 0.8838, 0.0157, 0.9104], ["H", 0.9135, 0.2166, 0.8945], ["H", 0.5545, 0.9958, 0.9178], ["H", 0.4514, 0.2337, 0.8995]]}, "definitions": "The barrier for holes is the channel's valence edge less the insulator's, and that for electrons is the insulator's conduction edge less the channel's. By our own rule, the glass's valence edge passes over one filled level for every 20 anions, which in oxides usually puts it 0.2 to 0.7 eV under the highest, and with nitrogen can put it further. Its conduction edge passes over up to as many empty levels that are spread over fewer than ten atoms.", "notes_on_the_results": {"caveats": ["Half or more of this design's stacks partly crystallised, so its mean barriers aren't those of a wholly amorphous insulator."]}, "run_times": ["r²SCAN and HSE06 on the channel in our DFT code, 2 runs (3 to 12 atoms): 10 to 58 s each on 16 vCPUs (AMD EPYC).", "melt, quench and vibrations of the glass with PET-MAD, 6 runs (100 atoms): 852 to 1,405 s each on 4 vCPUs (AMD EPYC, Intel Xeon).", "r²SCAN relaxation of the glass in our DFT code, 6 runs (100 atoms): 129 to 1,080 s each on 16 vCPUs (AMD EPYC, Intel Xeon).", "levels of the glass in our DFT code, once with HSE06 and twice with dielectric-dependent PBE0, 6 runs (100 atoms): 289 to 394 s each on 16 vCPUs (AMD EPYC, Intel Xeon).", "melt and quench of the film with PET-MAD, 16 runs (132 atoms): 1,066 to 2,037 s each on 4 vCPUs (AMD EPYC, Intel Xeon).", "relaxation of the sheet on the film with PET-MAD and D3, 16 runs (168 atoms): 141 to 569 s each on 4 vCPUs (AMD EPYC, Intel Xeon).", "r²SCAN+rVV10 relaxation of the stack in our DFT code, 15 runs (168 atoms): 93 to 195 s each on 16 vCPUs (AMD EPYC, Intel Xeon).", "r²SCAN+rVV10 relaxation of the stack in our DFT code, with no result as it stopped with an error, 2 runs: 279 to 289 s each on 16 vCPUs (AMD EPYC, Intel Xeon)."]}